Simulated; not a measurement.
{"series": "Guests making the same hops into vacancies of amorphous Ru₇₀Ta₃₀: hop 1, between sites of Ru", "what_changes": "the guest", "about": "These values are gathered from the members' own records, and the series may have further members that aren't given here. A pair of members is compared in the methods that have both. The methods disagree on it if two put it in opposite orders, each by more than any stated margin, and it's otherwise too close to tell if one is within that margin. Signs are counted likewise. A percentage is null where the mean size is within the margin. Agreement between methods doesn't show that they're right.", "quantities": [{"quantity": "the energy of putting the guest on that site, against both elements, in eV", "methods_and_checks": ["Plane-wave PAW DFT, on paths that a learned potential proposed, in cells of 100 to 120 atoms that learned potentials quenched. The other methods are single points on them, and PBEsol's and RPBE's are scaled to their own volumes. This missed its check. In 14 cases in glasses of metals alone, changes between guests in the main method's mean activation over the host's own atom were set against those in measured activation energies of diffusion (Hahn et al., 1987; Dörner and Mehrer, 1991; Sharma et al., 1994; Faupel et al., 2003). They were off by a mean of 0.28 eV, or 99% of their measured size, and 3 of the 6 over 0.3 eV had the right sign. No barrier, binding, substitution energy or vacancy's energy was checked by itself. Sites differ, and one guest's barriers in one host scatter by a median 60% of their mean."], "members": [{"member": "Li", "r²SCAN": 0.55, "PBEsol": 0.58, "RPBE": 0.53}, {"member": "Be", "r²SCAN": -0.37, "PBEsol": -0.33, "RPBE": -0.34}, {"member": "B", "r²SCAN": 0.05, "PBEsol": 0.03, "RPBE": 0.09}, {"member": "Na", "r²SCAN": 2.85, "PBEsol": 3.0, "RPBE": 2.93}, {"member": "Mg", "r²SCAN": 0.69, "PBEsol": 0.77, "RPBE": 0.72}, {"member": "Al", "r²SCAN": -0.89, "PBEsol": -0.78, "RPBE": -0.79}, {"member": "Si", "r²SCAN": -1.17, "PBEsol": -1.29, "RPBE": -1.08}, {"member": "P", "r²SCAN": -1.2, "PBEsol": -1.36, "RPBE": -1.03}, {"member": "K", "r²SCAN": 5.51, "PBEsol": 5.46, "RPBE": 5.61}, {"member": "Ti", "r²SCAN": -0.69, "PBEsol": -0.63, "RPBE": -0.58}, {"member": "V", "r²SCAN": -0.34, "PBEsol": -0.27, "RPBE": -0.28}, {"member": "Cr"}, {"member": "Mn"}, {"member": "Fe"}, {"member": "Co"}, {"member": "Ni"}, {"member": "Cu", "r²SCAN": 0.39, "PBEsol": 0.37, "RPBE": 0.41}, {"member": "Zn", "r²SCAN": 0.07, "PBEsol": 0.11, "RPBE": 0.19}, {"member": "Ga", "r²SCAN": -0.49, "PBEsol": -0.47, "RPBE": -0.34}, {"member": "Ge", "r²SCAN": -0.42, "PBEsol": -0.55, "RPBE": -0.34}, {"member": "Y", "r²SCAN": 0.92, "PBEsol": 0.9, "RPBE": 0.86}, {"member": "Zr", "r²SCAN": -0.24, "PBEsol": -0.16, "RPBE": -0.22}, {"member": "Mo", "r²SCAN": 0.49, "PBEsol": 0.45, "RPBE": 0.43}, {"member": "Rh", "r²SCAN": -0.32, "PBEsol": -0.34, "RPBE": -0.3}, {"member": "Pd", "r²SCAN": 0.19, "PBEsol": 0.06, "RPBE": 0.16}, {"member": "Ag", "r²SCAN": 1.61, "PBEsol": 1.43, "RPBE": 1.56}, {"member": "In", "r²SCAN": 0.8, "PBEsol": 0.88, "RPBE": 0.97}, {"member": "Sn", "r²SCAN": 0.49, "PBEsol": 0.51, "RPBE": 0.56}, {"member": "Sb", "r²SCAN": 0.53, "PBEsol": 0.45, "RPBE": 0.6}, {"member": "La", "r²SCAN": 1.93, "PBEsol": 1.78, "RPBE": 1.81}, {"member": "Hf", "r²SCAN": -0.4, "PBEsol": -0.3, "RPBE": -0.34}, {"member": "Ta", "r²SCAN": -0.1, "PBEsol": 0.01, "RPBE": -0.09}, {"member": "W", "r²SCAN": 0.6, "PBEsol": 0.55, "RPBE": 0.53}, {"member": "Re", "r²SCAN": 0.3, "PBEsol": 0.29, "RPBE": 0.29}, {"member": "Ir", "r²SCAN": -0.53, "PBEsol": -0.49, "RPBE": -0.49}, {"member": "Pt", "r²SCAN": -0.52, "PBEsol": -0.52, "RPBE": -0.47}, {"member": "Au", "r²SCAN": 0.81, "PBEsol": 0.68, "RPBE": 0.8}, {"member": "Bi", "r²SCAN": 2.02, "PBEsol": 1.87, "RPBE": 1.98}]}, {"quantity": "the guest's binding to the vacancy, positive where they attract, in eV", "methods_and_checks": ["Plane-wave PAW DFT, on paths that a learned potential proposed, in cells of 100 to 120 atoms that learned potentials quenched. The other methods are single points on them, and PBEsol's and RPBE's are scaled to their own volumes. This missed its check. In 14 cases in glasses of metals alone, changes between guests in the main method's mean activation over the host's own atom were set against those in measured activation energies of diffusion (Hahn et al., 1987; Dörner and Mehrer, 1991; Sharma et al., 1994; Faupel et al., 2003). They were off by a mean of 0.28 eV, or 99% of their measured size, and 3 of the 6 over 0.3 eV had the right sign. No barrier, binding, substitution energy or vacancy's energy was checked by itself. Sites differ, and one guest's barriers in one host scatter by a median 60% of their mean."], "members": [{"member": "Li", "note": "The guest's places with and without the vacancy are 2.5 Å apart, so the difference between two sites would count as binding."}, {"member": "Be", "note": "Its record lists a doubt.", "r²SCAN": 0.03, "PBEsol": 0.09, "RPBE": 0.04}, {"member": "B", "note": "The guest's places with and without the vacancy are 1.2 Å apart, so the difference between two sites might count as binding."}, {"member": "Na", "note": "The guest's places with and without the vacancy are 1.9 Å apart, so the difference between two sites would count as binding."}, {"member": "Mg", "note": "The guest's places with and without the vacancy are 2.4 Å apart, so the difference between two sites would count as binding."}, {"member": "Al", "r²SCAN": 0.12, "PBEsol": 0.2, "RPBE": 0.14}, {"member": "Si", "r²SCAN": 0.19, "PBEsol": 0.26, "RPBE": 0.2}, {"member": "P", "r²SCAN": 0.43, "PBEsol": 0.45, "RPBE": 0.41}, {"member": "K", "note": "The guest's places with and without the vacancy are 1.4 Å apart, so the difference between two sites might count as binding."}, {"member": "Ti", "note": "The guest's places with and without the vacancy are 2.3 Å apart, so the difference between two sites would count as binding."}, {"member": "V", "r²SCAN": 0.11, "PBEsol": 0.13, "RPBE": 0.1}, {"member": "Cr"}, {"member": "Mn"}, {"member": "Fe"}, {"member": "Co"}, {"member": "Ni"}, {"member": "Cu", "r²SCAN": 0.19, "PBEsol": 0.22, "RPBE": 0.22}, {"member": "Zn", "r²SCAN": 0.25, "PBEsol": 0.3, "RPBE": 0.29}, {"member": "Ga", "r²SCAN": 0.26, "PBEsol": 0.32, "RPBE": 0.29}, {"member": "Ge", "r²SCAN": 0.34, "PBEsol": 0.4, "RPBE": 0.35}, {"member": "Y", "note": "The guest's places with and without the vacancy are 1.7 Å apart, so the difference between two sites might count as binding."}, {"member": "Zr", "note": "The guest's places with and without the vacancy are 2.0 Å apart, so the difference between two sites would count as binding."}, {"member": "Mo", "note": "The pair falls from its start with hardly any barrier, so that is no resting place."}, {"member": "Rh", "r²SCAN": 0.05, "PBEsol": 0.06, "RPBE": 0.07}, {"member": "Pd", "note": "The pair falls from its start with hardly any barrier, so that is no resting place."}, {"member": "Ag", "note": "The guest's places with and without the vacancy are 2.3 Å apart, so the difference between two sites would count as binding."}, {"member": "In", "note": "The pair falls from its start with hardly any barrier, so that is no resting place."}, {"member": "Sn", "r²SCAN": 0.73, "PBEsol": 0.81, "RPBE": 0.71}, {"member": "Sb", "note": "The pair falls from its start with hardly any barrier, so that is no resting place."}, {"member": "La", "note": "The guest's places with and without the vacancy are 1.4 Å apart, so the difference between two sites might count as binding."}, {"member": "Hf", "note": "The guest's places with and without the vacancy are 2.2 Å apart, so the difference between two sites would count as binding."}, {"member": "Ta", "note": "The guest's places with and without the vacancy are 2.3 Å apart, so the difference between two sites would count as binding."}, {"member": "W", "note": "Its record lists a doubt.", "r²SCAN": 0.25, "PBEsol": 0.28, "RPBE": 0.22}, {"member": "Re", "r²SCAN": 0.07, "PBEsol": 0.07, "RPBE": 0.05}, {"member": "Ir", "r²SCAN": -0.02, "PBEsol": 0.0, "RPBE": -0.01}, {"member": "Pt", "r²SCAN": 0.19, "PBEsol": 0.2, "RPBE": 0.2}, {"member": "Au", "note": "The pair falls from its start with hardly any barrier, so that is no resting place."}, {"member": "Bi", "note": "The pair falls from its start with hardly any barrier, so that is no resting place."}]}, {"quantity": "the hop's barrier, in eV", "methods_and_checks": ["Plane-wave PAW DFT, on paths that a learned potential proposed, in cells of 100 to 120 atoms that learned potentials quenched. The other methods are single points on them, and PBEsol's and RPBE's are scaled to their own volumes. This missed its check. In 14 cases in glasses of metals alone, changes between guests in the main method's mean activation over the host's own atom were set against those in measured activation energies of diffusion (Hahn et al., 1987; Dörner and Mehrer, 1991; Sharma et al., 1994; Faupel et al., 2003). They were off by a mean of 0.28 eV, or 99% of their measured size, and 3 of the 6 over 0.3 eV had the right sign. No barrier, binding, substitution energy or vacancy's energy was checked by itself. Sites differ, and one guest's barriers in one host scatter by a median 60% of their mean."], "members": [{"member": "Li", "note": "From both sites the guest relaxed to within 1 Å of one place, so it makes no hop between them."}, {"member": "Be", "note": "Its record lists a doubt.", "r²SCAN": 0.33, "PBEsol": 0.32, "RPBE": 0.29}, {"member": "B", "note": "Its record lists a doubt.", "r²SCAN": 0.19, "PBEsol": 0.2, "RPBE": 0.19}, {"member": "Na", "note": "From both sites the guest relaxed to within 1 Å of one place, so it makes no hop between them."}, {"member": "Mg", "note": "From both sites the guest relaxed to within 1 Å of one place, so it makes no hop between them."}, {"member": "Al", "r²SCAN": 0.21, "PBEsol": 0.14, "RPBE": 0.16}, {"member": "Si", "r²SCAN": 0.2, "PBEsol": 0.21, "RPBE": 0.17}, {"member": "P", "r²SCAN": 0.19, "PBEsol": 0.21, "RPBE": 0.18}, {"member": "K", "note": "From both sites the guest relaxed to within 1 Å of one place, so it makes no hop between them."}, {"member": "Ti", "note": "From both sites the guest relaxed to within 1 Å of one place, so it makes no hop between them."}, {"member": "V", "r²SCAN": 0.06, "PBEsol": 0.04, "RPBE": 0.02}, {"member": "Cr"}, {"member": "Mn"}, {"member": "Fe"}, {"member": "Co"}, {"member": "Ni"}, {"member": "Cu", "r²SCAN": 0.2, "PBEsol": 0.2, "RPBE": 0.14}, {"member": "Zn", "r²SCAN": 0.13, "PBEsol": 0.12, "RPBE": 0.08}, {"member": "Ga", "r²SCAN": 0.13, "PBEsol": 0.09, "RPBE": 0.08}, {"member": "Ge", "r²SCAN": 0.1, "PBEsol": 0.07, "RPBE": 0.06}, {"member": "Y", "note": "From both sites the guest relaxed to within 1 Å of one place, so it makes no hop between them."}, {"member": "Zr", "note": "From both sites the guest relaxed to within 1 Å of one place, so it makes no hop between them."}, {"member": "Mo", "note": "The guest hardly rests at its start, as its path rises by under 0.05 eV, on the band or in the single points."}, {"member": "Ru", "r²SCAN": 0.1, "PBEsol": 0.12, "RPBE": 0.08}, {"member": "Rh", "r²SCAN": 0.06, "PBEsol": 0.1, "RPBE": 0.04}, {"member": "Pd", "note": "The guest hardly rests at its start, as its path rises by under 0.05 eV, on the band or in the single points."}, {"member": "Ag", "note": "From both sites the guest relaxed to within 1 Å of one place, so it makes no hop between them."}, {"member": "In", "note": "The guest hardly rests at its start, as its path rises by under 0.05 eV, on the band or in the single points."}, {"member": "Sn", "r²SCAN": 0.1, "PBEsol": 0.08, "RPBE": 0.08}, {"member": "Sb", "note": "The guest hardly rests at its start, as its path rises by under 0.05 eV, on the band or in the single points."}, {"member": "La", "note": "From both sites the guest relaxed to within 1 Å of one place, so it makes no hop between them."}, {"member": "Hf", "note": "From both sites the guest relaxed to within 1 Å of one place, so it makes no hop between them."}, {"member": "Ta", "note": "From both sites the guest relaxed to within 1 Å of one place, so it makes no hop between them."}, {"member": "W", "note": "Its record lists a doubt.", "r²SCAN": 0.08, "PBEsol": 0.07, "RPBE": 0.06}, {"member": "Re", "r²SCAN": 0.24, "PBEsol": 0.23, "RPBE": 0.21}, {"member": "Ir", "r²SCAN": 0.27, "PBEsol": 0.29, "RPBE": 0.23}, {"member": "Pt", "r²SCAN": 0.13, "PBEsol": 0.19, "RPBE": 0.11}, {"member": "Au", "note": "The guest hardly rests at its start, as its path rises by under 0.05 eV, on the band or in the single points."}, {"member": "Bi", "note": "The guest hardly rests at its start, as its path rises by under 0.05 eV, on the band or in the single points."}]}, {"quantity": "the energy of forming the vacancy beside the guest and making the hop, over that for the host's own atom, in eV", "methods_and_checks": ["Plane-wave PAW DFT, on paths that a learned potential proposed, in cells of 100 to 120 atoms that learned potentials quenched. The other methods are single points on them, and PBEsol's and RPBE's are scaled to their own volumes. This missed its check. In 14 cases in glasses of metals alone, changes between guests in the main method's mean activation over the host's own atom were set against those in measured activation energies of diffusion (Hahn et al., 1987; Dörner and Mehrer, 1991; Sharma et al., 1994; Faupel et al., 2003). They were off by a mean of 0.28 eV, or 99% of their measured size, and 3 of the 6 over 0.3 eV had the right sign. No barrier, binding, substitution energy or vacancy's energy was checked by itself. Sites differ, and one guest's barriers in one host scatter by a median 60% of their mean."], "members": [{"member": "Li", "note": "From both sites the guest relaxed to within 1 Å of one place, so it makes no hop between them."}, {"member": "Be", "note": "Its record lists a doubt.", "r²SCAN": 0.2, "PBEsol": 0.11, "RPBE": 0.18}, {"member": "B", "note": "The guest's places with and without the vacancy are 1.2 Å apart, so the difference between two sites might count as binding."}, {"member": "Na", "note": "From both sites the guest relaxed to within 1 Å of one place, so it makes no hop between them."}, {"member": "Mg", "note": "From both sites the guest relaxed to within 1 Å of one place, so it makes no hop between them."}, {"member": "Al", "r²SCAN": -0.01, "PBEsol": -0.17, "RPBE": -0.06}, {"member": "Si", "r²SCAN": -0.09, "PBEsol": -0.17, "RPBE": -0.1}, {"member": "P", "r²SCAN": -0.34, "PBEsol": -0.36, "RPBE": -0.3}, {"member": "K", "note": "From both sites the guest relaxed to within 1 Å of one place, so it makes no hop between them."}, {"member": "Ti", "note": "From both sites the guest relaxed to within 1 Å of one place, so it makes no hop between them."}, {"member": "V", "r²SCAN": -0.15, "PBEsol": -0.21, "RPBE": -0.16}, {"member": "Cr"}, {"member": "Mn"}, {"member": "Fe"}, {"member": "Co"}, {"member": "Ni"}, {"member": "Cu", "r²SCAN": -0.1, "PBEsol": -0.13, "RPBE": -0.15}, {"member": "Zn", "r²SCAN": -0.22, "PBEsol": -0.29, "RPBE": -0.28}, {"member": "Ga", "r²SCAN": -0.23, "PBEsol": -0.35, "RPBE": -0.29}, {"member": "Ge", "r²SCAN": -0.34, "PBEsol": -0.44, "RPBE": -0.36}, {"member": "Y", "note": "From both sites the guest relaxed to within 1 Å of one place, so it makes no hop between them."}, {"member": "Zr", "note": "From both sites the guest relaxed to within 1 Å of one place, so it makes no hop between them."}, {"member": "Mo", "note": "The guest hardly rests at its start, as its path rises by under 0.05 eV, on the band or in the single points."}, {"member": "Rh", "r²SCAN": -0.09, "PBEsol": -0.08, "RPBE": -0.11}, {"member": "Pd", "note": "The guest hardly rests at its start, as its path rises by under 0.05 eV, on the band or in the single points."}, {"member": "Ag", "note": "From both sites the guest relaxed to within 1 Å of one place, so it makes no hop between them."}, {"member": "In", "note": "The guest hardly rests at its start, as its path rises by under 0.05 eV, on the band or in the single points."}, {"member": "Sn", "r²SCAN": -0.73, "PBEsol": -0.85, "RPBE": -0.71}, {"member": "Sb", "note": "The guest hardly rests at its start, as its path rises by under 0.05 eV, on the band or in the single points."}, {"member": "La", "note": "From both sites the guest relaxed to within 1 Å of one place, so it makes no hop between them."}, {"member": "Hf", "note": "From both sites the guest relaxed to within 1 Å of one place, so it makes no hop between them."}, {"member": "Ta", "note": "From both sites the guest relaxed to within 1 Å of one place, so it makes no hop between them."}, {"member": "W", "note": "Its record lists a doubt.", "r²SCAN": -0.28, "PBEsol": -0.33, "RPBE": -0.23}, {"member": "Re", "r²SCAN": 0.06, "PBEsol": 0.04, "RPBE": 0.09}, {"member": "Ir", "r²SCAN": 0.18, "PBEsol": 0.18, "RPBE": 0.17}, {"member": "Pt", "r²SCAN": -0.16, "PBEsol": -0.12, "RPBE": -0.16}, {"member": "Au", "note": "The guest hardly rests at its start, as its path rises by under 0.05 eV, on the band or in the single points."}, {"member": "Bi", "note": "The guest hardly rests at its start, as its path rises by under 0.05 eV, on the band or in the single points."}]}]}